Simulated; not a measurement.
{"formula": "YAlO3", "space_group": "Imma", "property": "band gap", "method": {"name": "HSE06, without phonons or spin–orbit coupling, but for the values that name the coupling", "program": "dft"}, "caution": "The crystal's structure or ground state is in some doubt; see the notes after the results.", "structure": {"cell": {"a": 5.203, "b": 7.416, "c": 5.243}, "sites": [["Y", "4e", 0, 0.25, 0.487], ["Al", "4a", 0, 0, 0], ["O", "4e", 0, 0.25, 0.9121], ["O", "8g", 0.25, 0.0483, 0.25]], "relaxed_in": "r²SCAN", "starting_structure": "a guess, made by putting other elements into another crystal's structure, and relaxing or resizing it with learned potentials"}, "values": {"band_gap_eV": 6.02, "gap_type": "direct", "valence_top_at": "Γ", "conduction_bottom_at": "Γ", "least_direct_gap_eV": 6.02, "band_gap_with_spin_orbit_eV": 6.02}, "ground_state": {"method": "r²SCAN", "program": "dft", "energy_above_hull_meV_per_atom": 25, "band_gap_eV": 4.95, "magnetic_order": "none"}, "notes_on_the_results": {"notes": ["Spin–orbit coupling doesn't change the gap in r²SCAN on this structure, and so is taken not to change HSE06's.", "The remaining notes are on the crystal's structure and ground state.", "The crystal lies 25 meV per atom above another structure of this formula, one from the Materials Project in space group Pnma."], "on_the_method": {"known_error": "In our tests on 19 crystals other than halides to which it gave over 6 eV, HSE06 missed the measured gap, mostly an edge of absorption, by 0.65 eV on average, and was usually too narrow."}}, "run_times": {"this_property": ["HSE06 single point with band energies (10 atoms, 48 k-points, bands at 3 k-points): 9 s on 16 vCPUs (AMD EPYC).", "r²SCAN+SOC single point with band energies (10 atoms, 108 k-points, with a search for the band edges over many further k-points): 6 s on 16 vCPUs (AMD EPYC).", "Together these used 4.0 vCPU-minutes.", "Of these, the runs added for a study of the band edges with spin–orbit coupling (methods run: r²SCAN+SOC) used 96 vCPU-seconds.", "A calculation may also rest on runs that weren't added for it."]}}